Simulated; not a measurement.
{"formula": "Sr3B2N4", "space_group": "Pm-3m", "property": "band gap", "method": {"name": "HSE06, without phonons or spin–orbit coupling, but for the values that name the coupling", "program": "dft", "known_error": "In our tests on 150 semiconductors to which it gave 1 to 4 eV, HSE06 missed the measured gap by 0.3 eV on average, and was up to about 1 eV too narrow in ionic ones."}, "notes": ["Whether the gap is direct is left open, since the calculated cell is nearly 2 copies of a smaller one, whose bands it folds together."], "caution": "The crystal's structure or ground state is in some doubt; see the notes after the results.", "values": {"band_gap_eV": 3.03, "gap_type": null, "least_direct_gap_eV": null, "band_gap_with_spin_orbit_eV": 3.02}, "structure": {"cell": {"a": 7.635}, "sites": [["Sr", "1a", 0, 0, 0], ["Sr", "8g", 0.263, 0.263, 0.263], ["B", "3c", 0, 0.5, 0.5], ["B", "3d", 0.5, 0, 0], ["N", "6e", 0.325, 0, 0], ["N", "6f", 0.1753, 0.5, 0.5]], "relaxed_in": "r²SCAN", "starting_structure": "a calculated one from the Materials Project"}, "ground_state": {"method": "r²SCAN", "program": "dft", "energy_above_hull_meV_per_atom": 7, "band_gap_eV": 2.42, "magnetic_order": "none"}, "notes_on_the_results": {"notes": ["The gap with spin–orbit coupling is HSE06's, less the 0.01 eV that the coupling takes from the gap in r²SCAN on this structure.", "The remaining notes are on the crystal's structure and ground state.", "The crystal lies 7 meV per atom above another structure of this formula, one from OQMD in space group P2_12_12_1."]}, "run_times": {"this_property": ["HSE06 single point with band energies (27 atoms, 3×3×3 k-mesh, bands at 2 k-points): 33 s on 16 vCPUs (AMD EPYC).", "r²SCAN+SOC single point with band energies (27 atoms, 3×3×3 k-mesh, with a search for the band edges over many further k-points): 15 s on 16 vCPUs (AMD EPYC).", "Together these used 13 vCPU-minutes.", "Of these, the runs added for a study of the band edges with spin–orbit coupling (methods run: r²SCAN+SOC) used 4.0 vCPU-minutes.", "A calculation may also rest on runs that weren't added for it."]}}